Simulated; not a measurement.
{"formula": "BaLu2Te4", "space_group": "Pnma", "property": "spin–orbit splittings at the band edges", "method": {"name": "r²SCAN with spin–orbit coupling", "program": "dft", "known_error": "In our tests on 11 semiconductors with no atom heavier than tellurium, r²SCAN's split-off energies were typically 5% under the measured ones (in Carrier and Wei, arXiv:cond-mat/0403409), while its gaps are usually too narrow, and its spin splittings have had only one test against measurement (Sakano et al., arXiv:1205.3005)."}, "notes": ["The bands, and so the gap, were made self-consistent with spin–orbit coupling, with no atom moved.", "The crystal has an inversion, which with time reversal keeps every level twofold, so no band's spins are split.", "The remaining notes are on the crystal's structure and ground state.", "Without spin–orbit coupling, a narrow gap in r²SCAN+rVV10 of a compound of Sb, Te, Hg or Tl can be too wide as well as too narrow.", "With spin–orbit coupling a gap in r²SCAN+rVV10 is usually too narrow, so it needn't be nearer the real one than the gap without."], "caution": "Some of these results are doubtful; see the notes after them.", "structure": {"cell": {"a": 13.57, "b": 4.386, "c": 15.948}, "sites": [["Ba", "4c", 0.238, 0.25, 0.1704], ["Lu", "4c", 0.0572, 0.25, 0.3902], ["Lu", "4c", 0.0815, 0.25, 0.9037], ["Te", "4c", 0.0907, 0.25, 0.575], ["Te", "4c", 0.2962, 0.25, 0.8438], ["Te", "4c", 0.3748, 0.25, 0.5284], ["Te", "4c", 0.4718, 0.25, 0.2843]], "relaxed_in": "r²SCAN+rVV10", "starting_structure": "a measured one from the Crystallography Open Database"}, "values": {"r²SCAN_gap_without_the_coupling_eV": 1.02, "r²SCAN_gap_with_the_coupling_eV": 0.8, "valence_top_at": "Γ", "conduction_bottom_at": "Γ", "valence_spin_splitting_meV": 0, "valence_spin_splitting_coefficient_α_eV_Å": 0, "conduction_spin_splitting_meV": 0, "conduction_spin_splitting_coefficient_α_eV_Å": 0}, "ground_state": {"method": "r²SCAN+rVV10", "program": "dft", "energy_above_hull_meV_per_atom": 0, "magnetic_order": "none"}, "notes_on_the_results": {"notes": ["Without the coupling, the valence edge at Γ has three levels within 205 meV. With it, the second pair of levels there lies 132 meV lower than the first, and the third 357 meV lower. The closest fit to one threefold level has a split-off energy of 254 meV. That doesn't count as a value, since without the coupling another level lies only 172 meV beyond them, and may be among those pairs.", "Without the coupling, the conduction edge isn't a threefold level that lies clear of the other bands, so it gets no split-off energy.", "The remaining notes are on the crystal's structure and ground state.", "The ground state's band edges weren't searched for again with spin–orbit coupling, so its gap with that may be too wide."]}, "run_times": {"this_property": ["r²SCAN single point, 2 runs (28 atoms): 85 s (60 k-points) and 2.1 min (12 k-points) on 4 vCPUs.", "r²SCAN single point with band energies, 2 runs (28 atoms, 12 k-points): 54 s (bands at 4 k-points) and 95 s (bands at 29 k-points) on 4 vCPUs (Intel Xeon).", "r²SCAN+SOC single point with band energies (28 atoms, 12 k-points, with a search for the band edges over many further k-points): 65 s on 16 vCPUs (AMD EPYC).", "Together these used 41 vCPU-minutes."]}}